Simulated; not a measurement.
{"formula": "Li3LaY2Se6", "space_group": "C2/m", "property": "electric field gradients and quadrupole couplings", "method": {"name": "r²SCAN", "program": "dft", "known_error": "In our tests on 74 crystals, 83 quadrupole couplings of various elements lay typically 10% from the measured ones, and within 25% four times in five, though small ones can be far off."}, "notes": ["The gradients are for atoms at rest. Vzz is the tensor's principal value of largest size. A coupling is the size of eQVzz/h, for the isotope's tabulated quadrupole moment Q (Stone, IAEA, INDC(NDS)-0833, 2021). A site's number counts its element's sites in the structure's order.", "The remaining notes are on the crystal's structure and ground state.", "The gap in r²SCAN is typically 20 to 30% too narrow, by our tests."], "structure": {"cell": {"a": 7.177, "b": 12.445, "c": 6.925, "beta": 110.05}, "sites": [["Li", "2a", 0, 0, 0], ["Li", "4g", 0, 0.3275, 0], ["La", "2d", 0, 0.5, 0.5], ["Y", "4h", 0, 0.1663, 0.5], ["Se", "4i", 0.2386, 0, 0.7555], ["Se", "8j", 0.2434, 0.1729, 0.2469]], "relaxed_in": "r²SCAN", "starting_structure": "a calculated one from the Alexandria database"}, "values": {"sites": {"Li1": {"Vzz_1e21_V_per_m2": -0.053, "asymmetry": 0.53, "isotope": "7Li", "quadrupole_coupling_size_MHz": 0.051, "highest_NQR_line_MHz": 0.027}, "Li2": {"Vzz_1e21_V_per_m2": 0.027, "asymmetry": 0.03, "isotope": "7Li", "quadrupole_coupling_size_MHz": 0.026, "highest_NQR_line_MHz": 0.013}, "La": {"Vzz_1e21_V_per_m2": 3.09, "asymmetry": 0.13, "Vzz_axis": "at 57° to its shortest bond (to Se)", "isotope": "139La", "quadrupole_coupling_size_MHz": 15.4, "highest_NQR_line_MHz": 3.3}, "Y": {"Vzz_1e21_V_per_m2": 0.46, "asymmetry": 0.27}, "Se1": {"Vzz_1e21_V_per_m2": -2.12, "asymmetry": 0.34}, "Se2": {"Vzz_1e21_V_per_m2": -2.16, "asymmetry": 0.57}}}, "ground_state": {"method": "r²SCAN", "program": "dft", "energy_above_hull_meV_per_atom": 16, "magnetic_order": "none"}, "run_times": {"this_property": ["r²SCAN single point with electric field gradients (12 atoms, 135 k-points): 41 s on 4 vCPUs (Intel Xeon)."]}}